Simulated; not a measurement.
{"formula": "C12H10N4O3", "space_group": "P-1", "property": "spin–orbit splittings at the band edges", "method": {"name": "r²SCAN with spin–orbit coupling", "program": "dft", "known_error": "In our tests on 11 semiconductors with no atom heavier than tellurium, r²SCAN's split-off energies were typically 5% under the measured ones (in Carrier and Wei, arXiv:cond-mat/0403409), while its gaps are usually too narrow, and its spin splittings have had only one test against measurement (Sakano et al., arXiv:1205.3005)."}, "notes": ["The bands, and so the gap, were made self-consistent with spin–orbit coupling, with no atom moved.", "The crystal has an inversion, which with time reversal keeps every level twofold, so no band's spins are split.", "Coordinates of k are in the reciprocal axes of the conventional cell."], "caution": "The crystal's structure or ground state is in some doubt; see the notes after the results.", "structure": {"cell": {"a": 6.68, "b": 7.893, "c": 11.266, "alpha": 80.47, "beta": 87.14, "gamma": 67.51}, "sites": [["C", "2i", 0.1469, 0.3146, 0.3843], ["C", "2i", 0.1741, 0.0389, 0.6893], ["C", "2i", 0.2062, 0.0668, 0.5647], ["C", "2i", 0.2312, 0.8586, 0.7478], ["C", "2i", 0.2514, 0.2267, 0.1861], ["C", "2i", 0.2552, 0.1002, 0.1096], ["C", "2i", 0.254, 0.1462, 0.9846], ["C", "2i", 0.2591, 0.3965, 0.1295], ["C", "2i", 0.2587, 0.3149, 0.9317], ["C", "2i", 0.2653, 0.4378, 0.0057], ["C", "2i", 0.3165, 0.7114, 0.6825], ["C", "2i", 0.3405, 0.7539, 0.5599], ["H", "2i", 0.0708, 0.3502, 0.556], ["H", "2i", 0.1025, 0.1575, 0.736], ["H", "2i", 0.2089, 0.8322, 0.8442], ["H", "2i", 0.2542, 0.044, 0.9317], ["H", "2i", 0.2575, 0.4972, 0.184], ["H", "2i", 0.257, 0.3498, 0.8346], ["H", "2i", 0.2726, 0.5704, 0.9671], ["H", "2i", 0.2816, 0.0493, 0.351], ["H", "2i", 0.3641, 0.5681, 0.7251], ["H", "2i", 0.4034, 0.6464, 0.5035], ["O", "2i", 0.0648, 0.484, 0.3498], ["O", "2i", 0.2029, 0.8342, 0.0901], ["O", "2i", 0.3449, 0.8417, 0.2568], ["N", "2i", 0.1464, 0.2472, 0.5048], ["N", "2i", 0.2383, 0.1857, 0.3097], ["N", "2i", 0.2668, 0.9145, 0.1554], ["N", "2i", 0.2882, 0.9274, 0.5019]], "relaxed_in": "r²SCAN+rVV10", "starting_structure": "a measured one from the Crystallography Open Database"}, "values": {"r²SCAN_gap_without_the_coupling_eV": 1.99, "r²SCAN_gap_with_the_coupling_eV": 1.99, "valence_top_at": "near k = (0, 0.08, −0.42)", "conduction_bottom_at": "zone-boundary point k = (0.5, 0.5, 0)", "valence_spin_splitting_meV": 0, "valence_spin_splitting_coefficient_α_eV_Å": 0, "conduction_spin_splitting_meV": 0, "conduction_spin_splitting_coefficient_α_eV_Å": 0}, "ground_state": {"method": "r²SCAN+rVV10", "program": "dft", "energy_above_hull_meV_per_atom": 306, "magnetic_order": "none"}, "notes_on_the_results": {"notes": ["Without the coupling, neither edge is a threefold level that lies clear of the other bands, so no split-off energy is given.", "The remaining notes are on the crystal's structure and ground state.", "In our tests on crystals of molecules, so narrow a gap in r²SCAN+rVV10 was typically 25 to 40% narrower than HSE06's, which may itself be too narrow."]}, "run_times": {"this_property": ["r²SCAN single point, 2 runs (58 atoms): 14 s (18 k-points) and 57 s (90 k-points) on 16 vCPUs (Intel Xeon).", "r²SCAN single point with band energies, 3 runs (58 atoms, 18 k-points): from 9 s (bands at 37 k-points) to 28 s (bands at 94 k-points) on 16 vCPUs, summing to 52 s.", "r²SCAN+SOC single point with band energies (58 atoms, 18 k-points, with a search for the band edges over many further k-points): 16 s on 16 vCPUs (AMD EPYC).", "Together these used 37 vCPU-minutes."]}}